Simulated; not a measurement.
{"step": "CHCHCH* → C2H2* + CH*", "face": "Ni(111)", "about": "Part of a network of reactions for the thermal atomic layer deposition of Ni on itself. The slab was cut from the crystal at rev-vdW-DF2's lattice (a = 3.497 Å), and is 6.1 Å thick, with its lowest 50% of atoms held. It's a magnet in rev-vdW-DF2, with up to 0.7 μB on an atom, and the learned potentials that proposed its structures take no spin. In rev-vdW-DF2's tests of this slab with Cl, CO and an adatom, a finer k-mesh than the energies' moved an energy of adsorption by up to 0.01 eV (0.8%), a wider cell (where the site was the same) by 0.007 eV (0.4%), and more held layers by 0.01 eV (0.6%), where the percentages are of those energies' mean size. r²SCAN+rVV10 makes the clean slab a stronger magnet than rev-vdW-DF2 does (0.81 μB an atom against 0.65), and can stand apart on it: counted from CH₄ and H₂, it puts a C atom 0.48 eV higher, against at most 0.13 on the pure metals without spin.", "method": "Plane-wave PAW DFT in our DFT code. rev-vdW-DF2 made the structures and vibrations, from starts that learned potentials proposed, and r²SCAN+rVV10, optB88-vdW and RPBE are single points on those structures. optB88-vdW is close kin to rev-vdW-DF2, so their agreement shows little, and RPBE has no dispersion, so it binds large fragments too weakly. A star marks what is adsorbed. Each fragment is alone in its cell on a clean face, where a film that grows is crowded and rough. Energies are electronic, with no zero-point energy unless they say so. The slab is Ni64, with its lowest 32 atoms held, in a cell of 0.85 nm² by 22.5 Å, with a dipole correction. Its k-mesh is 2×2 shifted for structures and 3×3 shifted for energies, which are extrapolated from a Gaussian smearing of 0.2 eV. Each energy had a search for lower electronic states. rev-vdW-DF2's also tested for a magnet, and the other methods have spin only where it found one. Wavenumbers are with the slab held still, so by the reduced mass the stretch of a bond to one of its atoms is too low, by up to about half where that atom is much the lighter. Reactants and products are each at their lowest found, and apart, from runs that aren't among those timed here. Atoms count as bonded within 1.22 times the sum of their covalent radii plus 0.1 Å, and hollows of different stacking aren't told apart.", "search": "The learned potential PET-MAD began 18 scans and 40 guesses with the bonds half made, and refined the lowest, which it also tried at 24 other places. Another learned potential climbed from 32 copies of the lowest tops. DFT tried 3 of the lowest paths, and a lower one may exist. Moves between sites and conformers are taken to be faster than the step. One calculator jumped between all these structures, which is the likely cause of any warning on its trajectory's energy.", "known_errors": ["Against 15 barriers of small molecules on Ru, Rh, Ir and NiAl, derived from measurements (three are those of functionals that match molecular beams, one of them RPBE), the mean absolute error was 0.41 eV (46% of the mean size) in rev-vdW-DF2, 0.50 (55%) in r²SCAN+rVV10, 0.35 (39%) in optB88-vdW and 0.16 (18%) in RPBE. On average rev-vdW-DF2 put the 7 from the gas 0.56 eV (77%) too low, the 5 splittings on the surface 0.29 eV (31%) too low and the 3 recombinations 0.28 eV (22%) too high. In rev-vdW-DF2, 29 differences between them of over 0.2 eV (0.87 on average) were 58% off, and 86% had the right sign. So rev-vdW-DF2 missed our pass mark (0.2 eV and 25%, with differences under 50% off and 85% right in sign). RPBE met it. Trends between faces are barely tested. No measured case had a halogen, a precursor or a large ligand, or was on Mo or a silicide.", "A random 162 steps were searched again on PET-MAD alone, about three times as hard and from another seed. In rev-vdW-DF2 its top was over 0.1 eV lower (about 14% of a typical barrier) in 24, and that much higher in 11. Only 10 of the lower ones were converged saddles that lead to the products, and those were at most 0.5 eV lower.", "As a test of the program alone, VASP made r²SCAN+rVV10 single points on the same structures for 1099 steps of smaller fragments without spin. Its barriers differed from our DFT code's by a mean 0.004 eV (0.6% of their mean size), and by at most 0.03."], "outcome": "The top is a saddle that was converged on DFT's forces, with a negative curvature along its mode. DFT relaxations from its two sides gave the structures before and after it. Those could stop at 0.05 eV/Å, so either may be a shelf and no true minimum.", "top_above_the_reactants_eV": {"rev-vdW-DF2": 0.75, "r²SCAN+rVV10": 0.81, "optB88-vdW": 0.83, "RPBE": 0.81, "range": "0.08 eV, 10% of their mean size (0.08 eV without RPBE)"}, "reaction_energy_eV": {"rev-vdW-DF2": -0.28, "r²SCAN+rVV10": -0.17, "optB88-vdW": -0.23, "RPBE": -0.25, "range": "0.11 eV, 47% of their mean size (0.11 eV without RPBE)", "signs": "agree"}, "rates": {"about": "By transition-state theory, at kT/h over the highest in free energy of the top and the two sides, with no tunnelling, diffusion or count of equivalent paths. Where two fragments meet, a constant is per site, and is to be multiplied by both coverages. The adsorbate's atoms vibrate harmonically on a rigid slab, with imaginary modes and those under 50 cm⁻¹ raised to that, which understates the entropy of what is loosely bound.", "°C": [200, 300, 400], "forward": {"rev-vdW-DF2_zero_point_change_to_the_top_eV": -0.06, "rev-vdW-DF2_prefactor_over_the_top_at_300_°C_per_s": "5.5e+12", "log10_rate_constant_per_s": {"rev-vdW-DF2": [5.3, 6.6, 7.6], "r²SCAN+rVV10": [4.7, 6.1, 7.1], "optB88-vdW": [4.5, 6.0, 7.0], "RPBE": [4.7, 6.1, 7.2], "range": [0.8, 0.6, 0.6], "range_without_RPBE": [0.8, 0.6, 0.6]}}, "backward": {"rev-vdW-DF2_zero_point_change_to_the_top_eV": 0.0, "rev-vdW-DF2_prefactor_over_the_top_at_300_°C_per_s": "7.1e+12", "log10_rate_constant_per_s": {"rev-vdW-DF2": [1.8, 3.7, 5.1], "r²SCAN+rVV10": [2.4, 4.3, 5.5], "optB88-vdW": [1.5, 3.5, 4.9], "RPBE": [1.6, 3.6, 5.0], "range": [0.9, 0.8, 0.6], "range_without_RPBE": [0.9, 0.8, 0.6]}}}, "in_rev-vdW-DF2": {"apart": {"CHCHCH*": "C to 3 Ni (×2); C to 1 Ni", "CH*": "C to 3 Ni", "C2H2*": "C to 3 Ni (×2)"}, "along_the_path": {"before": {"eV_against_the_top_on_the_structures_mesh": -0.48, "parting_C3–C5_Å": 1.46, "bonded": "C to 3 Ni (×3)"}, "top": {"eV_against_the_top_on_the_structures_mesh": 0.0, "parting_C3–C5_Å": 1.98, "bonded": "C to 3 Ni (×3)"}, "after": {"eV_against_the_top_on_the_structures_mesh": -0.04, "parting_C3–C5_Å": 2.3, "bonded": "C to 3 Ni (×3)"}}, "at_the_top": {"bonds_to_the_slab_Å": {"C1–Ni(s)": [1.93, 2.0, 2.01], "C3–Ni(s)": [1.96, 2.04, 2.16], "C5–Ni(s)": [1.81, 1.88, 1.93]}, "own_bonds_Å": {"C1–H2": 1.1, "C1–C3": 1.42, "C3–H4": 1.1, "C5–H6": 1.1}, "bader_charge_e": -0.85, "bader_charges_e": {"C1": -0.38, "H2": 0.07, "C3": -0.27, "H4": 0.08, "C5": -0.44, "H6": 0.08}, "work_function_eV": {"clean": 5.33, "with_it": 4.62}, "d_band_centre_of_the_bonded_atoms_when_clean_eV": -1.46, "moment_of_the_cell_μB": {"clean": 41.45, "with_it": 39.04}, "largest_move_of_a_slab_atom_Å": 0.31, "wavenumbers_cm-1": "104 224 296 327 368 441 508 575 711 745 850 875 974 1101 1130 2955 3000 3008", "structure_Å": "C1 0.00 0.00 1.41; H2 -0.58 0.23 2.32; C3 1.14 -0.84 1.53; H4 1.38 -1.29 2.50; C5 2.85 0.12 1.30; H6 3.10 0.19 2.36; Ni(s) 1.41 0.90 0.29; Ni(s) 0.04 -1.45 0.03; Ni(s) -1.09 0.81 0.04; Ni(s) 2.56 -1.36 0.17; Ni(s) 3.88 0.85 0.00"}}, "doubts": ["Some of these results are doubtful; see the notes after them."], "notes_on_the_results": {"doubts": ["On a rigid slab the saddle has no imaginary mode, so its lowest one is left out of the rates."]}, "run_times": ["a search for a fragment's poses with the learned potential PET-MAD (70 atoms): 432 s on 16 vCPUs (Intel Xeon).", "a search for a step's saddles with the learned potential PET-MAD (70 atoms): 697 s on 16 vCPUs (Intel Xeon).", "rev-vdW-DF2 search for a saddle and its ends in our DFT code, with the learned potential PET-MAD choosing the steps, 2 runs (70 atoms): 573 to 784 s each on 16 vCPUs (AMD EPYC).", "rev-vdW-DF2 relaxation of a slab in our DFT code (64 atoms): 78 s on 16 vCPUs (AMD EPYC).", "rev-vdW-DF2 single point on a slab in our DFT code, with a search for lower electronic states, 3 runs (64 to 70 atoms): 145 to 295 s each on 16 vCPUs (AMD EPYC, Intel Xeon).", "r²SCAN+rVV10 single point on a slab in our DFT code, with a search for lower electronic states, 2 runs (64 to 70 atoms): 550 to 950 s each on 16 vCPUs (AMD EPYC, Intel Xeon).", "optB88-vdW single point on a slab in our DFT code, with a search for lower electronic states, 2 runs (64 to 70 atoms): 158 to 208 s each on 16 vCPUs (AMD EPYC).", "RPBE single point on a slab in our DFT code, with a search for lower electronic states, 2 runs (64 to 70 atoms): 183 to 316 s each on 16 vCPUs (AMD EPYC, Intel Xeon).", "searches for saddles and their ends with a learned potential, and not DFT (70 atoms): 15 s on one shared H100.", "rev-vdW-DF2 force constants of an adsorbate by finite differences in our DFT code (70 atoms): 1,259 s on 16 vCPUs (Intel Xeon)."]}